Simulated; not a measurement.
{"series": "Ga in place of As at the dislocations of GaAs", "what_changes": "the dislocation", "about": "These values are gathered from the members' own records, and the series may have further members that aren't given here. A pair of members is compared in the methods that have both. The methods disagree on it if two put it in opposite orders, each by more than any stated margin, and it's otherwise too close to tell if one is within that margin. Signs are counted likewise. A percentage is null where the mean size is within the margin. Agreement between methods doesn't show that they're right.", "quantities": [{"quantity": "the binding energy at the best place found, with the Fermi level at mid-gap unless a note says otherwise, in eV (positive for attraction)", "methods_and_checks": ["Plane-wave PAW DFT, on periodic arrays of dislocations 1 to 4 nm apart. r²SCAN relaxed the structures, and the other methods are single points. This kind of calculation missed its small check against measurements. In Si, r²SCAN binds neutral O 44% and neutral B 90% more strongly than measured, and neutral Au 53% more weakly, though measurements average over sites. A weaker check of sites, mostly against images of nitride alloys, passed with 9 of 10: in eight cases in GaN, AlN and diamond (four from one experiment) r²SCAN puts the solute on the observed side of the core, as its size alone would, and in GaN it picks the dislocation that gathers more Al, but not the one that gathers more Mg. Binding energies in other hosts, and the charge levels, are unchecked."], "members": [{"member": "30° Shockley partial (As core)", "note": "Its charge is −1 at the core and −1 in the perfect crystal. Its record lists doubts.", "r²SCAN": 1.21, "HSE06": 1.26, "dielectric-dependent r²SCAN hybrid": 1.25}, {"member": "30° Shockley partial (Ga core)", "note": "Its charge is 0 at the core and −1 in the perfect crystal.", "r²SCAN": 0.73, "HSE06": 0.87, "dielectric-dependent r²SCAN hybrid": 0.76}, {"member": "90° Shockley partial (As core; double period)", "note": "Its charge is −2 at the core and −1 in the perfect crystal. Its record lists doubts.", "r²SCAN": 1.83, "HSE06": 1.92, "dielectric-dependent r²SCAN hybrid": 1.92}, {"member": "90° Shockley partial (Ga core; double period)", "note": "Its charge is 0 at the core and −1 in the perfect crystal.", "r²SCAN": 1.18, "HSE06": 1.36, "dielectric-dependent r²SCAN hybrid": 1.21}, {"member": "Frank partial of vacancy type (As core)", "note": "Its charge is 0 at the core and −2 in the perfect crystal. Its Fermi level is 58% of the way up the gap. Its record lists doubts.", "r²SCAN": 1.97, "HSE06": 2.09, "dielectric-dependent r²SCAN hybrid": 1.99}, {"member": "Frank partial of vacancy type (Ga core)", "note": "Its charge is 0 at the core and −1 in the perfect crystal.", "r²SCAN": 0.85, "HSE06": 0.96, "dielectric-dependent r²SCAN hybrid": 0.84}, {"member": "Lomer edge dislocation (As core)", "note": "Its charge is −2 at the core and −1 in the perfect crystal. Its Fermi level is 47% of the way up the gap. In r²SCAN the clean cell would itself take up charge at that Fermi level, so the neutral line isn't the true reference there. Its record lists other doubts."}, {"member": "Lomer edge dislocation (Ga core)", "note": "Its charge is 0 at the core and −1 in the perfect crystal. Its Fermi level is 47% of the way up the gap. In r²SCAN the clean cell would itself take up charge at that Fermi level, so the neutral line isn't the true reference there. Its record lists other doubts.", "r²SCAN": 0.71, "HSE06": 0.86, "dielectric-dependent r²SCAN hybrid": 0.72}, {"member": "perfect screw dislocation (glide set)", "note": "Its charge is 0 at the core and −1 in the perfect crystal.", "r²SCAN": 1.32, "HSE06": 1.51, "dielectric-dependent r²SCAN hybrid": 1.37}, {"member": "perfect 60° dislocation (As core)", "note": "Its charge is 0 at the core and −1 in the perfect crystal.", "r²SCAN": 1.96, "HSE06": 2.13, "dielectric-dependent r²SCAN hybrid": 2.06}, {"member": "perfect 60° dislocation (Ga core)", "note": "Its charge is −2 at the core and −1 in the perfect crystal. Its record lists doubts.", "r²SCAN": 1.09, "HSE06": 1.19, "dielectric-dependent r²SCAN hybrid": 1.15}]}]}